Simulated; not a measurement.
{"formula": "NbSe2Cl2", "space_group": "P-1", "property": "point defect", "of": {"defect": "O on Cl's site", "site": ["Cl", "2i", 0.1594, 0.9871, 0.7836]}, "method": {"name": "HSE06 supercell at one k-point, with the atoms held where r²SCAN+rVV10 left them after a search in PBEsol, and corrected for its size", "program": "VASP 6.6.1, with our DFT code for the band gap and the permittivities, and pydefect 0.10.1 for the correction", "known_error": "Only two deep acceptors' levels were checked, which were 0.06 and 0.13 eV deeper than measured."}, "notes": ["Charges from +3 to −1 were calculated, in a supercell of 50 atoms whose images lie 10.3 Å apart. There, at one mean-value k-point, away from Γ, VASP relaxed 15 defect structures with PBEsol, and then, with r²SCAN+rVV10, the best at each charge that the defect held. A relaxation stops, often at its first step in the second functional, once it is predicted to gain under 4 meV more in the first or 8 meV in the second, and that gain is counted. One that runs out of steps may have up to 50 meV left. The size correction (after Kumagai and Oba) uses a static permittivity of 4.8 to 8.5 by axis. Of two sites it is on the one that is lowest at a charge of −1, by 0.01 eV in PBEsol. Its other charges were started only there, and on another site its levels may differ.", "Only the nearest neighbours are listed, so longer bonds may be left out.", "The remaining notes are on the crystal's structure and ground state.", "The gap in r²SCAN+rVV10 is typically 20 to 30% too narrow, by our tests."], "caution": "Some of these results are doubtful; see the notes after them.", "structure": {"cell": {"a": 6.346, "b": 6.54, "c": 7.294, "alpha": 66.94, "beta": 68.6, "gamma": 60.99}, "sites": [["Nb", "2i", 0.128, 0.2427, -0.0001], ["Se", "2i", 0.0837, 0.6048, 0.6672], ["Se", "2i", 0.2684, 0.4539, 0.1455], ["Cl", "2i", 0.1594, 0.9871, 0.7836], ["Cl", "2i", 0.4229, 0.8534, 0.2175]], "relaxed_in": "r²SCAN+rVV10", "starting_structure": "a measured one from the Crystallography Open Database"}, "values": {"host_band_gap_eV": 1.88, "stable_charges": [0, -1], "further_charges_may_be_stable": true, "transition_levels": [{"charges": "0/-1", "above_valence_band_eV": 1.38, "below_conduction_band_eV": 0.49}]}, "ground_state": {"method": "r²SCAN+rVV10", "program": "our DFT code", "energy_above_hull_meV_per_atom": 0, "magnetic_order": "none"}, "notes_on_the_results": {"notes": ["VASP then ran HSE06 on four of the defect's structures and on the perfect cell, with the atoms held. Those are the states that were stable in r²SCAN or might become so, and the hybrid hasn't tested any other charge. The valence-band top is the perfect cell's highest level, moved by r²SCAN's step from its k-point to the true top, and the gap of 1.9 eV is HSE06's by our DFT code.", "A charge of +1 isn't counted, since its last carriers may belong to the host, and stay near the defect only in so small a cell. But it may be a real state of the defect.", "As the Fermi level rises through the gap, the defect's charge seems to go from +1 to 0, then −1. (+1/0) isn't settled, and came out 0.40 eV above the valence-band top and 1.47 eV below the conduction-band bottom. (0/−1) lies 1.38 eV above the valence-band top and 0.49 eV below the conduction-band bottom.", "Counting from the valence-band top, the study from r²SCAN+rVV10's energies, in the same gap, has (0/−1) at 1.30 eV.", "At a charge of −1, it has 2 Nb at 1.98 to 2.06 Å and 1 Cl at 2.78 Å, where Cl had 2 Nb at 2.61 Å and 1 Cl at 3.08 Å, and lies 0.7 Å off the site. At a charge of 0, with one unpaired electron and 82% of the atoms' spin on one Nb, it has 2 Nb at 1.89 to 2.15 Å and 1 Cl at 2.76 Å, where Cl had 2 Nb at 2.61 Å and 1 Cl at 3.08 Å, and lies 0.7 Å off the site. At a charge of +1, it has 2 Nb at 1.85 to 2.19 Å and 1 Cl at 2.76 Å, where Cl had 2 Nb at 2.61 Å and 1 Cl at 3.08 Å, and lies 0.7 Å off the site.", "At a charge of +1, HSE06 leaves a force of 1.0 eV/Å, net of any in the perfect cell, on an atom, so that state might gain up to some tenths of an eV by relaxing."]}, "run_times": {"this_property": ["Our DFT code, r²SCAN single point, 2 runs (10 atoms): 7 s (48 k-points) and 22 s (180 k-points) on 4 vCPUs.", "Our DFT code, r²SCAN single point with band energies, 4 runs (10 atoms): from 10 s (100 k-points, bands at 4 k-points) to 38 s (48 k-points, bands at 190 k-points) on 4 vCPUs (Intel Xeon), summing to 90 s.", "Our DFT code, HSE06 single point with band energies (10 atoms, 72 k-points, bands at 3 k-points): 4.8 min on 16 vCPUs (Intel Xeon Platinum 8259CL).", "Our DFT code, r²SCAN DFPT Γ-point phonons, permittivity and Born charges with their ground state (10 atoms, 100 k-points, further k-points of its own for the field's response): 57 s on 16 vCPUs (AMD EPYC).", "pydefect, finite-size charge corrections, 18 runs: 2 to 3 s each on 4 vCPUs, summing to 43 s.", "Its runs, timed or not, include those on the perfect crystal, and the semilocal search for the defect's structures."]}}